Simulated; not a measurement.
{"formula": "Au4Sn3", "space_group": "I-43d", "property": "orbital make-up of the electronic states", "method": {"name": "r²SCAN, with Löwdin's projections of the states", "program": "our DFT code", "known_error": "In our tests on 61 crystals, our DFT code and VASP agreed within 0.05 eV on a centre and 1 point on a share nine times in ten, but another choice of orbitals often changes a share by 10 to 60% of itself, and typically moves a centre by 0.1 eV, or by 0.3 for an early metal's d and 0.7 for a metal's p."}, "notes": ["Our DFT code projects the states on free atoms' orbitals, made orthogonal by Löwdin's method, and our own script averages over energy, so counts and shares are approximate.", "A shell's centre is the mean energy of the middle 80% of its filled states, over all its element's atoms, and its marks are the means around their 10% and 90% points. Its count includes its share of the bonds, so a formally empty shell has one too.", "Energies are from the Fermi level, and states are counted down to −12 eV, or −17 for Sn 5s and Sn 5p. A shell may have gaps between its marks, so its centre is a mean and needn't be a level. Weight in a distant band can pull a mark far out, and the centre too.", "Densities of states are of both spins, and are converged to about 5%, except beside narrow peaks and in dips. Those at the Fermi level are averaged over about 0.1 eV, so beside a steep edge they take in its tail.", "The rest of the states lies in shells that aren't named, such as most elements' outer s, or in no orbital, as between the atoms. Most metals' empty p shells aren't projected on, so their neighbours' counts and shares take in part of that weight.", "These states are calculated without spin–orbit coupling, which would split Au 5d and Sn 5p."], "structure": {"cell": {"a": 8.435}, "sites": [["Au", "16c", 0.0853, 0.0853, 0.0853], ["Sn", "12a", 0.375, 0, 0.25]], "relaxed_in": "r²SCAN", "starting_structure": "a calculated one from the Alexandria database"}, "values": {"filled_shells": {"Au 5d": {"electrons_per_atom": 9.7, "centre_eV": -4.84, "lower_mark_eV": -6.0, "upper_mark_eV": -3.4}, "Sn 5s": {"electrons_per_atom": 1.7, "centre_eV": -7.08, "lower_mark_eV": -9.8, "upper_mark_eV": -1.4}, "Sn 5p": {"electrons_per_atom": 2.6, "centre_eV": -3.88, "lower_mark_eV": -7.2, "upper_mark_eV": -0.7}}, "states_at_the_fermi_level_per_eV_per_atom": 0.37, "mean_states_per_eV_per_atom_in_ranges_from_the_fermi_level": {"−1.5 to 0 eV": 0.36, "−0.3 to 0 eV": 0.34, "0 to 0.3 eV": 0.39, "0 to 1.5 eV": 0.36}, "shares_at_the_fermi_level_percent": {"Sn 5p": 48, "Sn 5s": 14, "Au 5d": 14, "the rest": 24}, "states_at_the_fermi_level_per_eV_per_atom_of_its_element": {"Au 5d": 0.088, "Sn 5s": 0.12, "Sn 5p": 0.41}}, "ground_state": {"method": "r²SCAN", "program": "our DFT code", "energy_above_hull_meV_per_atom": 83, "magnetic_order": "none"}, "notes_on_the_results": {"notes": ["Within 1.5 eV of the Fermi level the density of states, per eV and atom and averaged over about 0.1 eV, is highest (0.44) at +1.40 eV. Within 1.5 eV of the Fermi level it is lowest (0.28) at +0.95 eV."]}, "run_times": {"this_property": ["Our DFT code, r²SCAN single point with density of states (14 atoms, 6×6×6 k-mesh, 11×11×11 k-mesh for the density of states): 48 s on 16 vCPUs (Intel Xeon)."]}}